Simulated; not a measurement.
{"step": "CF4* → CF3* + F*", "face": "Ir(211)", "about": "Part of a network of reactions for the thermal atomic layer deposition of Ir on itself. The slab was cut from the crystal at rev-vdW-DF2's lattice (a = 3.859 Å), and is 8.5 Å thick, with its lowest 50% of atoms held. It has (111) terraces three atoms wide, between (100) steps. In rev-vdW-DF2's tests of this slab with Cl, CO and an adatom, a finer k-mesh than the energies' moved an energy of adsorption by up to 0.008 eV (0.4%), a wider cell (where the site was the same) by 0.009 eV (0.5%), and more held layers by 0.02 eV (1.2%), where the percentages are of those energies' mean size.", "method": "Plane-wave PAW DFT in our DFT code. rev-vdW-DF2 made the structures and vibrations, from starts that learned potentials proposed, and r²SCAN+rVV10, optB88-vdW and RPBE are single points on those structures. optB88-vdW is close kin to rev-vdW-DF2, so their agreement shows little, and RPBE has no dispersion, so it binds large fragments too weakly. A star marks what is adsorbed. Each fragment is alone in its cell on a clean face, where a film that grows is crowded and rough. Energies are electronic, with no zero-point energy unless they say so. The slab is Ir72, with its lowest 36 atoms held, in a cell of 1.09 nm² by 27.5 Å, with a dipole correction. Its k-mesh is 2×2 shifted for structures and 3×3 shifted for energies, which are extrapolated from a Gaussian smearing of 0.2 eV. Each energy had a search for lower electronic states. rev-vdW-DF2's also tested for a magnet, and the other methods have spin only where it found one. Wavenumbers are with the slab held still, so by the reduced mass the stretch of a bond to one of its atoms is too low, by up to about half where that atom is much the lighter. Reactants and products are each at their lowest found, and apart, from runs that aren't among those timed here. Free molecules and solids were relaxed in rev-vdW-DF2 too, in cells and meshes of their own, and each method has one cutoff for them and the slab. Atoms count as bonded within 1.22 times the sum of their covalent radii plus 0.1 Å, and hollows of different stacking aren't told apart.", "search": "The learned potential PET-MAD began 18 scans and 40 guesses with the bonds half made, and refined the lowest, which it also tried at 24 other places. Another learned potential climbed from 32 copies of the lowest tops. DFT tried 4 of the lowest paths, and a lower one may exist. Moves between sites and conformers are taken to be faster than the step. One calculator jumped between all these structures, which is the likely cause of any warning on its trajectory's energy.", "known_errors": ["Against 15 barriers of small molecules on Ru, Rh, Ir and NiAl, derived from measurements (three are those of functionals that match molecular beams, one of them RPBE), the mean absolute error was 0.41 eV (46% of the mean size) in rev-vdW-DF2, 0.50 (55%) in r²SCAN+rVV10, 0.35 (39%) in optB88-vdW and 0.16 (18%) in RPBE. On average rev-vdW-DF2 put the 7 from the gas 0.56 eV (77%) too low, the 5 splittings on the surface 0.29 eV (31%) too low and the 3 recombinations 0.28 eV (22%) too high. In rev-vdW-DF2, 29 differences between them of over 0.2 eV (0.87 on average) were 58% off, and 86% had the right sign. So rev-vdW-DF2 missed our pass mark (0.2 eV and 25%, with differences under 50% off and 85% right in sign). RPBE met it. Trends between faces are barely tested. No measured case had a halogen, a precursor or a large ligand, or was on Mo or a silicide.", "A random 162 steps were searched again on PET-MAD alone, about three times as hard and from another seed. In rev-vdW-DF2 its top was over 0.1 eV lower (about 14% of a typical barrier) in 24, and that much higher in 11. Only 10 of the lower ones were converged saddles that lead to the products, and those were at most 0.5 eV lower.", "As a test of the program alone, VASP made r²SCAN+rVV10 single points on the same structures for 1099 steps of smaller fragments without spin. Its barriers differed from our DFT code's by a mean 0.004 eV (0.6% of their mean size), and by at most 0.03."], "outcome": "The top is a saddle that was converged on DFT's forces, with a negative curvature along its mode. DFT relaxations from its two sides gave the structures before and after it. Those could stop at 0.05 eV/Å, so either may be a shelf and no true minimum.", "top_above_the_reactants_eV": {"rev-vdW-DF2": 1.62, "r²SCAN+rVV10": 1.62, "optB88-vdW": 1.56, "RPBE": 1.64, "range": "0.08 eV, 5% of their mean size (0.06 eV without RPBE)"}, "top_above_the_free_molecule_eV": {"rev-vdW-DF2": 1.44, "r²SCAN+rVV10": 1.34, "optB88-vdW": 1.3, "RPBE": 1.73, "range": "0.43 eV, 30% of their mean size (0.14 eV without RPBE)", "signs": "agree"}, "reaction_energy_eV": {"rev-vdW-DF2": -0.96, "r²SCAN+rVV10": -1.15, "optB88-vdW": -0.99, "RPBE": -0.61, "range": "0.54 eV, 58% of their mean size (0.19 eV without RPBE)", "signs": "agree"}, "rates": {"about": "By transition-state theory, at kT/h over the highest in free energy of the top and the two sides, with no tunnelling, diffusion or count of equivalent paths. Where two fragments meet, a constant is per site, and is to be multiplied by both coverages. The adsorbate's atoms vibrate harmonically on a rigid slab, with imaginary modes and those under 50 cm⁻¹ raised to that, which understates the entropy of what is loosely bound.", "°C": [200, 300, 400], "forward": {"rev-vdW-DF2_zero_point_change_to_the_top_eV": -0.09, "rev-vdW-DF2_prefactor_over_the_top_at_300_°C_per_s": "2.4e+13", "log10_rate_constant_per_s": {"rev-vdW-DF2": [-2.9, 0.0, 2.1], "r²SCAN+rVV10": [-2.9, 0.0, 2.1], "optB88-vdW": [-2.3, 0.5, 2.5], "RPBE": [-3.2, -0.2, 1.9], "range": [0.9, 0.7, 0.6], "range_without_RPBE": [0.6, 0.5, 0.4]}}, "backward": {"rev-vdW-DF2_zero_point_change_to_the_top_eV": -0.01, "rev-vdW-DF2_prefactor_over_the_top_at_300_°C_per_s": "1.3e+14", "log10_rate_constant_per_s": {"rev-vdW-DF2": [-13.3, -8.4, -5.0], "r²SCAN+rVV10": [-15.3, -10.1, -6.5], "optB88-vdW": [-12.9, -8.1, -4.8], "RPBE": [-9.8, -5.6, -2.6], "range": [5.5, 4.5, 3.9], "range_without_RPBE": [2.4, 2.0, 1.7]}}, "from_the_gas": {"about": "Of an ideal gas that is trapped at every collision, and then either leaves or takes this step, on 15 sites a nm².", "collisions_per_site_and_s_at_10_Pa": [8600.0, 7800.0, 7200.0], "log10_chance_per_collision": {"rev-vdW-DF2": [-16.1, -13.3, -11.3], "r²SCAN+rVV10": [-15.1, -12.4, -10.5], "optB88-vdW": [-14.6, -12.0, -10.2], "RPBE": [-19.2, -15.9, -13.5], "range": [4.6, 3.9, 3.3], "range_without_RPBE": [1.5, 1.3, 1.1]}}}, "in_rev-vdW-DF2": {"apart": {"CF4*": "no bond to the slab", "F*": "F to 2 Ir", "CF3*": "C to 1 Ir"}, "along_the_path": {"before": {"eV_against_the_top_on_the_structures_mesh": -1.61, "parting_C2–F3_Å": 1.34, "bonded": "no bond to the slab"}, "top": {"eV_against_the_top_on_the_structures_mesh": 0.0, "parting_C2–F3_Å": 2.34, "bonded": "F to 1 Ir"}, "after": {"eV_against_the_top_on_the_structures_mesh": -0.02, "parting_C2–F3_Å": 2.86, "bonded": "F to 1 Ir"}}, "at_the_top": {"bonds_to_the_slab_Å": {"F3–Ir(s)": [1.97]}, "own_bonds_Å": {"F1–C2": 1.32, "C2–F4": 1.32, "C2–F5": 1.32}, "bader_charge_e": -0.45, "bader_charges_e": {"F1": -0.62, "C2": 1.98, "F3": -0.57, "F4": -0.63, "F5": -0.61}, "work_function_eV": {"clean": 5.53, "with_it": 5.56}, "d_band_centre_of_the_bonded_atoms_when_clean_eV": -1.9, "moment_of_the_cell_μB": 0.73, "largest_move_of_a_slab_atom_Å": 0.07, "wavenumbers_cm-1": "69i 5 29 31 41 55 75 96 427 490 491 639 871 1210 1225", "structure_Å": "F1 0.00 0.00 2.72; C2 -1.26 -0.20 3.04; F3 -1.91 -2.18 1.97; F4 -2.07 0.72 2.53; F5 -1.43 -0.36 4.34; Ir(s) -2.21 -2.52 0.06"}}, "notes": ["No barrier was sought between the gas and its adsorbed state."], "run_times": ["a search for a fragment's poses with the learned potential PET-MAD (77 atoms): 756 s on 16 vCPUs (Intel Xeon).", "a search for a step's saddles with the learned potential PET-MAD (77 atoms): 875 s on 16 vCPUs (AMD EPYC).", "rev-vdW-DF2 search for a saddle and its ends in our DFT code, with the learned potential PET-MAD choosing the steps, 3 runs (77 atoms): 1,034 to 1,613 s each on 16 vCPUs (AMD EPYC).", "rev-vdW-DF2 relaxation of a slab in our DFT code (72 atoms): 37 s on 16 vCPUs (AMD EPYC).", "rev-vdW-DF2 single point on a slab in our DFT code, with a search for lower electronic states, 4 runs (72 to 77 atoms): 43 to 546 s each on 16 vCPUs (AMD EPYC).", "r²SCAN+rVV10 single point on a slab in our DFT code, with a search for lower electronic states, 3 runs (72 to 77 atoms): 302 to 989 s each on 16 vCPUs (AMD EPYC, Intel Xeon).", "optB88-vdW single point on a slab in our DFT code, with a search for lower electronic states, 3 runs (72 to 77 atoms): 76 to 659 s each on 16 vCPUs (AMD EPYC, Intel Xeon).", "RPBE single point on a slab in our DFT code, with a search for lower electronic states, 3 runs (72 to 77 atoms): 53 to 306 s each on 16 vCPUs (AMD EPYC).", "searches for saddles and their ends with a learned potential, and not DFT (77 atoms): 30 s on one shared H100.", "rev-vdW-DF2 force constants of an adsorbate by finite differences in our DFT code, 2 runs (77 atoms): 1,143 to 1,151 s each on 16 vCPUs (AMD EPYC, Intel Xeon)."]}